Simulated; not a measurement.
{"material": "amorphous SiO₂/largely crystalline HfO₂ with an oxide layer of 50% Be and 50% In", "family": "dipole layers between amorphous silica and largely crystalline hafnia", "design": {"dopant": "Be", "codopant": "In", "share": 50}, "added_cations_1e14_per_cm2": {"Be": 3.63, "In": 3.63}, "method": "Learned potentials made this structure. NEP89 quenched the two films, and PET-MAD relaxed them, and then, with every mass set to 25 u, melted the middle of the stack at 5000 K, held it at 3200 K for 4.5 ps, cooled it to 1400 K in 9 ps and then to 100 K, and relaxed it. r²SCAN at 500 eV (PAW, Γ point, dipole correction) then relaxed it for up to 12 steps, towards 0.12 eV/Å. Atoms tagged 0 stayed where the potentials put them, and those tagged 2 moved as one body. The undoped stacks' and crystalline oxides' values were calculated beforehand in the DFT code, with the same PAW files. A threshold shift is the vacuum step of a blank, which is the same stack with a layer of HfO₂, less this stack's.", "check_against_measurements": "This method missed its check: for six elements, differences between mean shifts were 0.32 V off, where 0.25 was allowed and predicting no change gives 0.44. That supports a large change's direction, and not its size. The other quantities are unchecked. No measured shift was compared for Be. No measured shift was compared for In.", "limits": "There is no silicon channel, gate metal or fixed charge, and the layer was put at the interface by hand. The potentials have no explicit long-range electrostatics. PET-MAD's energies favour large dipoles more than r²SCAN's do, so it probably exaggerates differences between layers. The slab's free faces can set its gap. The melt's height is fixed by an assumed volume for each oxide, which the added thickness mostly repeats.", "note": "This is one small glass. Its step scatters from glass to glass by 0.6 to 1.2 V, depending on the layer, so only the mean of many is a prediction. A state's shares are as the DFT code divides it among the atoms, and another division would give other shares.", "zero_of_the_shifts": "The blank only adds HfO₂ to HfO₂, which should shift nothing, yet its vacuum step lies 0.26 ± 0.05 V from that of the stack with no layer, for an unknown cause. So the zero of these shifts is unsure by about that much, and those from the blank were mostly more negative than the measured ones. This layer's mean shift is negative from the blank and positive from the stack with no layer, so the calculation doesn't show which way it moves a threshold.", "threshold_shift_of_all_cells_V": {"mean": -0.078, "standard_error": 0.077, "cells": 125, "mean_from_the_stack_with_no_layer": 0.182}, "r2SCAN": {"vacuum_step_hafnia_less_silica_eV": -1.81, "slab_gap_eV": 2.554, "highest_filled_state_shares": {"O": 0.94, "Si": 0.02, "Hf": 0.0, "In": 0.01, "Be": 0.02}, "lowest_empty_state_shares": {"O": 0.47, "Si": 0.01, "Hf": 0.04, "In": 0.45, "Be": 0.03}, "threshold_shift_V": 0.239, "largest_force_left_eV_per_angstrom": 0.115, "dopants": {"Be": {"effective_coordination_number": 2.95, "oxygen_bond_angstrom": 1.559, "share_of_its_oxygens_on_Si": 0.3, "share_of_its_oxygens_on_Hf": 0.7}, "In": {"effective_coordination_number": 4.25, "oxygen_bond_angstrom": 2.085, "share_of_its_oxygens_on_Si": 0.25, "share_of_its_oxygens_on_Hf": 0.81}}, "Si_O_Si_bridges": 44, "oxygens_on_one_Si": 8, "O_O_bonds": 0}, "structure_from_the_learned_potentials": {"cell_angstrom": [10.5, 10.5, 28.0], "elements": "O Si Si O O Si Si O O Si O O O O O O Si Si O O O O O Si O O O O O Si O O Si Si Si O O O O O Si O Si O O Si O Si O O O O O O Si Si Si O Si O Si O O O O O Si Si Si O O O O O O O Hf O O Hf Hf O Hf O Hf O O Hf O O O Hf O O Hf O Hf O O Hf O O O O Hf O O O Hf Hf O O O Hf O Hf O Hf O O O Hf O Hf O Hf O O O Hf O O Hf O O Hf O Hf O O O Hf O O O O In Be Be In O O O O O In O Be O Be In O", "tags": "011101101001001000001100111100000101100011010011010001100011010011011000122121121211212112122221111211222212211222212111211221121211122122112122111111111111111111", "positions_angstrom": [[3.617, 1.126, 7.234], [0.414, 2.244, 11.202], [8.31, 1.012, 11.798], [8.232, 0.701, 10.22], [2.63, 7.328, 5.408], [5.346, 4.025, 13.898], [3.059, 1.017, 11.168], [6.095, 4.151, 5.644], [9.325, 7.844, 10.407], [1.507, 3.139, 6.03], [9.418, 0.23, 5.861], [1.652, 8.177, 9.677], [2.141, 4.634, 5.791], [0.182, 6.115, 5.853], [6.116, 2.811, 9.985], [10.441, 2.784, 5.698], [6.279, 2.517, 5.835], [1.749, 6.162, 6.184], [7.219, 9.412, 6.713], [8.988, 1.961, 7.784], [3.359, 9.96, 11.312], [6.887, 1.631, 12.234], [2.459, 2.173, 5.134], [8.832, 9.543, 6.814], [5.738, 3.907, 12.33], [4.855, 7.836, 11.201], [0.789, 6.531, 11.461], [2.956, 8.09, 13.174], [9.32, 8.074, 6.418], [2.61, 7.685, 8.503], [4.846, 8.746, 6.174], [6.202, 2.205, 7.434], [6.778, 5.261, 6.635], [0.449, 7.958, 10.725], [9.443, 6.507, 6.789], [0.104, 1.527, 9.769], [6.569, 8.024, 17.246], [1.699, 2.822, 7.625], [9.465, 6.393, 8.421], [7.808, 2.2, 5.383], [10.459, 5.163, 11.729], [5.143, 9.606, 13.229], [3.26, 8.761, 5.951], [9.046, 5.303, 10.893], [5.09, 1.649, 5.118], [9.194, 1.832, 6.159], [2.889, 1.508, 9.647], [4.057, 8.834, 12.297], [9.324, 9.931, 8.313], [6.903, 6.538, 9.999], [3.969, 6.852, 8.817], [2.619, 8.9, 7.429], [6.53, 4.688, 8.135], [0.537, 9.334, 11.531], [5.739, 2.54, 11.52], [3.077, 2.262, 8.261], [6.088, 8.315, 7.08], [6.265, 6.781, 6.59], [8.569, 6.498, 9.866], [1.684, 1.508, 11.902], [3.602, 1.123, 5.603], [4.325, 1.823, 11.763], [8.343, 5.433, 6.29], [1.749, 6.509, 7.791], [9.547, 2.055, 12.098], [3.887, 4.672, 13.952], [5.746, 3.326, 8.512], [9.309, 0.91, 9.003], [5.394, 7.308, 9.773], [5.972, 8.356, 8.713], [3.092, 10.142, 5.101], [4.138, 3.494, 8.361], [1.391, 0.791, 16.986], [0.271, 8.01, 20.876], [0.32, 9.762, 22.831], [9.513, 2.886, 18.508], [1.686, 9.76, 21.356], [6.653, 9.712, 19.222], [6.585, 1.037, 17.389], [6.934, 2.753, 21.374], [0.194, 5.926, 15.072], [5.523, 1.008, 20.886], [0.162, 1.064, 18.615], [1.305, 7.983, 17.388], [9.526, 4.504, 22.466], [8.797, 5.598, 15.779], [8.378, 9.758, 22.896], [8.751, 1.077, 14.919], [9.064, 8.117, 17.192], [8.046, 4.503, 21.088], [0.886, 5.029, 16.901], [6.934, 6.254, 21.374], [3.121, 9.758, 22.89], [8.38, 6.257, 22.896], [1.685, 2.759, 21.353], [9.19, 0.834, 16.891], [5.229, 7.984, 18.754], [4.087, 0.634, 16.504], [0.692, 3.833, 11.128], [6.938, 9.755, 21.37], [1.42, 9.814, 19.167], [1.387, 2.76, 19.21], [5.564, 2.753, 22.847], [5.519, 4.503, 20.888], [1.684, 6.26, 21.356], [2.8, 8.01, 21.072], [9.388, 9.896, 18.939], [8.049, 8.005, 21.083], [9.524, 8.006, 22.466], [5.396, 4.51, 18.811], [6.663, 6.32, 19.233], [5.52, 7.999, 20.887], [8.379, 2.753, 22.9], [9.526, 1.007, 22.465], [5.565, 6.252, 22.847], [2.658, 9.622, 17.423], [0.269, 4.509, 20.874], [5.26, 1.022, 18.83], [6.795, 4.586, 17.345], [0.295, 7.758, 14.439], [0.322, 2.759, 22.832], [0.256, 4.462, 18.767], [6.628, 2.778, 19.329], [4.267, 4.507, 22.468], [5.564, 9.756, 22.837], [2.587, 6.331, 17.483], [1.476, 6.178, 19.237], [2.803, 1.008, 21.07], [0.135, 0.496, 14.589], [4.268, 8.006, 22.468], [3.844, 7.949, 17.204], [4.155, 6.115, 18.858], [10.412, 8.081, 18.774], [2.799, 4.512, 21.072], [0.32, 6.257, 22.832], [7.844, 9.772, 17.51], [0.274, 1.013, 20.874], [4.269, 1.006, 22.467], [8.271, 2.956, 15.347], [9.402, 6.12, 18.75], [8.051, 1.006, 21.079], [7.871, 6.427, 17.468], [3.122, 2.759, 22.883], [3.122, 6.26, 22.887], [3.664, 4.749, 16.544], [10.379, 4.997, 13.364], [3.842, 2.707, 16.333], [1.24, 0.139, 15.559], [3.379, 5.408, 15.107], [7.795, 2.721, 17.468], [6.51, 4.854, 14.595], [2.313, 6.519, 15.284], [4.137, 9.83, 18.875], [5.164, 2.497, 14.684], [8.538, 10.429, 12.993], [5.359, 0.248, 14.84], [2.197, 9.461, 15.365], [2.218, 8.046, 14.528], [7.343, 10.252, 15.394], [7.838, 4.476, 15.146], [10.331, 9.36, 13.339], [4.286, 2.787, 18.373]]}, "structure_after_r2SCAN": {"cell_angstrom": [10.5, 10.5, 28.0], "elements": "O Si Si O O Si Si O O Si O O O O O O Si Si O O O O O Si O O O O O Si O O Si Si Si O O O O O Si O Si O O Si O Si O O O O O O Si Si Si O Si O Si O O O O O Si Si Si O O O O O O O Hf O O Hf Hf O Hf O Hf O O Hf O O O Hf O O Hf O Hf O O Hf O O O O Hf O O O Hf Hf O O O Hf O Hf O Hf O O O Hf O Hf O Hf O O O Hf O O Hf O O Hf O Hf O O O Hf O O O O In Be Be In O O O O O In O Be O Be In O", "tags": "011101101001001000001100111100000101100011010011010001100011010011011000122121121211212112122221111211222212211222212111211221121211122122112122111111111111111111", "positions_angstrom": [[3.617, 1.126, 7.234], [0.383, 2.259, 11.195], [8.247, 1.074, 11.758], [8.173, 0.752, 10.188], [2.63, 7.328, 5.408], [5.244, 4.142, 13.846], [3.035, 1.051, 11.17], [6.095, 4.151, 5.644], [9.328, 7.854, 10.402], [1.507, 3.139, 6.03], [9.418, 0.23, 5.861], [1.654, 8.184, 9.672], [2.141, 4.634, 5.791], [0.182, 6.115, 5.853], [6.094, 2.822, 9.991], [10.441, 2.784, 5.698], [6.279, 2.517, 5.835], [1.749, 6.162, 6.184], [7.219, 9.412, 6.713], [8.988, 1.961, 7.784], [3.372, 10.005, 11.294], [6.858, 1.738, 12.249], [2.459, 2.173, 5.134], [8.832, 9.543, 6.814], [5.636, 4.002, 12.282], [4.852, 7.87, 11.184], [0.793, 6.533, 11.433], [2.948, 8.147, 13.136], [9.32, 8.074, 6.418], [2.61, 7.685, 8.503], [4.846, 8.746, 6.174], [6.202, 2.205, 7.434], [6.778, 5.261, 6.635], [0.454, 7.971, 10.72], [9.443, 6.507, 6.789], [0.075, 1.515, 9.782], [6.488, 8.254, 17.133], [1.699, 2.822, 7.625], [9.465, 6.393, 8.421], [7.808, 2.2, 5.383], [10.449, 5.179, 11.705], [5.158, 9.638, 13.212], [3.26, 8.761, 5.951], [9.035, 5.314, 10.884], [5.09, 1.649, 5.118], [9.194, 1.832, 6.159], [2.871, 1.534, 9.653], [4.064, 8.878, 12.275], [9.324, 9.931, 8.313], [6.898, 6.545, 9.997], [3.969, 6.852, 8.817], [2.619, 8.9, 7.429], [6.53, 4.688, 8.135], [0.546, 9.357, 11.507], [5.685, 2.608, 11.522], [3.077, 2.262, 8.261], [6.088, 8.315, 7.08], [6.265, 6.781, 6.59], [8.565, 6.511, 9.859], [1.651, 1.522, 11.904], [3.602, 1.123, 5.603], [4.284, 1.873, 11.795], [8.343, 5.433, 6.29], [1.749, 6.509, 7.791], [9.497, 2.105, 12.075], [3.749, 4.715, 13.926], [5.746, 3.326, 8.512], [9.287, 0.91, 8.996], [5.388, 7.312, 9.767], [5.972, 8.356, 8.713], [3.092, 10.142, 5.101], [4.138, 3.494, 8.361], [1.334, 1.003, 16.856], [0.172, 8.24, 20.763], [0.221, 9.991, 22.718], [9.409, 3.102, 18.393], [1.587, 9.989, 21.243], [6.57, 9.935, 19.112], [6.514, 1.241, 17.291], [6.836, 2.982, 21.262], [0.109, 6.07, 14.996], [5.424, 1.237, 20.773], [0.082, 1.288, 18.484], [1.23, 8.183, 17.288], [9.427, 4.734, 22.354], [8.689, 5.804, 15.66], [8.279, 9.987, 22.783], [8.69, 1.28, 14.813], [8.99, 8.328, 17.091], [7.947, 4.732, 20.975], [0.803, 5.211, 16.812], [6.836, 6.484, 21.261], [3.022, 9.987, 22.778], [8.281, 6.487, 22.783], [1.586, 2.988, 21.24], [9.128, 1.063, 16.775], [5.152, 8.199, 18.648], [4.025, 0.794, 16.432], [0.683, 3.843, 11.122], [6.839, 9.984, 21.257], [1.332, 10.041, 19.05], [1.292, 2.977, 19.097], [5.466, 2.983, 22.734], [5.42, 4.732, 20.775], [1.585, 6.489, 21.243], [2.702, 8.24, 20.959], [9.308, 10.121, 18.823], [7.95, 8.234, 20.97], [9.426, 8.236, 22.353], [5.297, 4.716, 18.689], [6.576, 6.543, 19.116], [5.421, 8.228, 20.774], [8.28, 2.982, 22.787], [9.428, 1.236, 22.352], [5.466, 6.481, 22.734], [2.585, 9.82, 17.322], [0.17, 4.738, 20.762], [5.178, 1.218, 18.719], [6.709, 4.812, 17.238], [0.215, 7.879, 14.362], [0.223, 2.989, 22.719], [0.147, 4.669, 18.666], [6.541, 3.005, 19.214], [4.169, 4.737, 22.355], [5.465, 9.985, 22.724], [2.516, 6.528, 17.4], [1.38, 6.389, 19.131], [2.704, 1.237, 20.957], [0.068, 0.676, 14.486], [4.169, 8.236, 22.355], [3.767, 8.15, 17.116], [4.069, 6.335, 18.778], [10.336, 8.293, 18.659], [2.7, 4.741, 20.959], [0.222, 6.487, 22.72], [7.771, 9.986, 17.404], [0.175, 1.242, 20.761], [4.17, 1.236, 22.354], [8.192, 3.166, 15.224], [9.308, 6.33, 18.63], [7.952, 1.235, 20.967], [7.786, 6.649, 17.353], [3.023, 2.988, 22.77], [3.023, 6.49, 22.775], [3.602, 4.926, 16.5], [10.339, 5.042, 13.339], [3.718, 2.869, 16.234], [1.192, 0.333, 15.435], [3.292, 5.543, 15.053], [7.695, 2.942, 17.338], [6.376, 5.027, 14.523], [2.255, 6.674, 15.219], [4.045, 10.033, 18.79], [5.109, 2.619, 14.641], [8.467, 10.481, 12.933], [5.296, 0.392, 14.754], [2.118, 9.629, 15.249], [2.177, 8.177, 14.461], [7.291, 10.451, 15.301], [7.731, 4.681, 15.042], [10.279, 9.5, 13.285], [4.204, 2.976, 18.27]]}, "run_times": ["melt and quench of 2 cells with the learned potential PET-MAD, 64 runs (162 atoms): 2,107 to 5,176 s each on 4 vCPUs (AMD EPYC, Intel Xeon).", "r²SCAN relaxation, 128 runs (162 atoms): 114 to 849 s each on 16 vCPUs (AMD EPYC, Intel Xeon).", "HSE06 single point, 4 runs (162 atoms): 663 to 802 s each on 16 vCPUs (Intel Xeon)."]}